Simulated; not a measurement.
{"formula": "ZrGe2O6", "space_group": "C2/c", "property": "effective masses", "method": {"name": "r²SCAN without spin–orbit coupling or phonons, as the bare bands' conductivity masses, averaged over each edge's carriers at 300 K", "program": "The DFT code and BoltzTraP2 26.3.1"}, "notes": ["A carrier's mass is the harmonic mean over directions.", "The distance to the next band is the least at one k-point, among the states within 0.1 eV of the edge.", "Values are capped at 50 mₑ. A heavier mass is only rough, and the interpolation's noise can make it far too light.", "Coordinates of k are in the reciprocal axes of the conventional cell.", "The remaining notes are on the crystal's structure and ground state.", "The gap in r²SCAN is typically 20 to 30% too narrow, by our tests."], "caution": "Some of these results are doubtful; see the notes after them.", "structure": {"cell": {"a": 10.24, "b": 9.357, "c": 5.66, "beta": 109.4}, "sites": [["Zr", "4e", 0, 0.1094, 0.25], ["Ge", "8f", 0.2014, 0.4183, 0.2508], ["O", "8f", 0.116, 0.0618, 0.6302], ["O", "8f", 0.1339, 0.492, 0.9538], ["O", "8f", 0.1455, 0.2427, 0.2302]], "relaxed_in": "r²SCAN", "starting_structure": "a calculated one from the Alexandria database"}, "values": {"electron_mass_mₑ": 0.83, "electron_masses_by_direction_mₑ": {"at 29° from the normal to the ab plane": 0.52, "at 29° from a": 0.68, "along b": 4.7}, "electron_density_of_states_mass_mₑ": 1.0, "effective_density_of_conduction_states_at_300_K_per_cm3": 2.6e+19, "conduction_bottom_at": "Γ", "distance_to_the_next_conduction_band_eV": 0.91, "hole_mass_mₑ": 3.8, "hole_masses_by_direction_mₑ": {"along c": 2.0, "along b": 3.6, "normal to the bc plane": "over 50"}, "hole_density_of_states_mass_mₑ": 5.8, "effective_density_of_valence_states_at_300_K_per_cm3": 3.5e+20, "valence_top_at": "zone-boundary point k = (1, 0, 0)", "distance_to_the_next_valence_band_eV": 0.01}, "ground_state": {"method": "r²SCAN", "program": "dft", "energy_above_hull_meV_per_atom": 69, "magnetic_order": "none"}, "notes_on_the_results": {"notes": ["Holes, whose edge lies at the zone-boundary point k = (1, 0, 0): 2.00 mₑ along c, 3.57 along b and 67 normal to the bc plane, with a harmonic mean of 3.77. Their density-of-states mass, with all bands and valleys, is 5.77 mₑ. At the edge's own wavevector, the next band lies 0.11 eV lower. Among the states within 0.1 eV of the edge, that vertical distance falls to about 0.01 eV."], "on_the_method": {"known_error": "We have no test on bands as narrow as its holes', whose masses depend strongly on the functional, and whose real carriers often hop as small polarons, while in our tests the electrons' masses of 12 semiconductors were 8% off HSE06's."}}, "run_times": {"this_property": ["r²SCAN single point with band energies, 5 runs (18 atoms, 36 k-points): from 5 s (bands at 66 k-points) to 31 s (bands at 320 k-points) on 16 vCPUs, summing to 78 s.", "BoltzTraP2, band interpolation and Boltzmann transport (18 atoms, 7 bands, 586 irreducible k-points): 6 s on 4 vCPUs (AMD EPYC).", "Together these used 21 vCPU-minutes."]}}